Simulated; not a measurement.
{"formula": "Ca2CdNpO6", "space_group": "R3", "property": "relaxed structure and formation energy", "method": {"name": "r²SCAN", "program": "dft", "known_error": "On compounds of Pa to Cm in our tests, with or without rVV10, it missed over 50 measured formation enthalpies by 0.07 to 0.08 eV per atom and 147 volumes by 2.2% on average."}, "notes": ["A learned potential took the relaxation's first steps, and DFT finished it. No distortion of lower symmetry was looked for, except any that an order of spins or orbitals brings, so the crystal may be unstable against one.", "The values with spin–orbit coupling rest on a further run, with no atom moved and the spins started along c. All the others leave it out. With Pa to Cm we haven't tested the coupling's effect on the formation energy against measurement, and it can differ much between functionals and between programs.", "The hull is built from a list of measured and predicted phases of these elements, in the same method. Most of those were relaxed by a learned potential and then loosely by DFT, which in a few left the potential's cell as it was.", "In our tests the cohesive energies of Th to Cm missed by up to 1 eV per atom.", "A label such as Ca1 counts that element's sites, in the structure's order.", "The formation energy is relative to fcc Ca, hcp Cd, α-Np and O₂ molecules.", "Our list of phases has no other structure of this formula, so none was compared.", "A partly filled 5f shell has several states in r²SCAN, and a calculation can end in one that is up to 0.1 eV per atom above the lowest, with another gap and another ranking of the magnetic orders.", "The moments on neptunium are the spins alone, without the orbital moment, which opposes the spin and is usually as large or larger. The real moments on neptunium, and their order, may be quite different, or they may vanish.", "Neptunium has no stable isotope, so this crystal is radioactive.", "Its gap is called direct or indirect in the zone of the magnetic cell, which is twice as large as the crystal's primitive cell and folds its bands. r²SCAN puts the filled 5f levels of neptunium too high and the empty ones too low, so the real gap may be much wider than r²SCAN's, as it was by 1.5 to 2 eV in our tests of three dioxides.", "With spin–orbit coupling a gap in r²SCAN is usually too narrow, so it needn't be nearer the real one than the gap without.", "r²SCAN can choose the wrong magnetic order, or give one to a crystal that really has none."], "caution": "Some of these results are doubtful; see the notes after them.", "values": {"formation_energy_eV_per_atom": -2.863, "energy_above_hull_meV_per_atom": 30, "cohesive_energy_eV_per_atom": 5.53, "band_gap_eV": 2.14, "gap_is_direct": false, "least_direct_gap_eV": 2.16, "density_g_per_cm3": 6.12, "volume_Å3_per_atom": 14.25, "magnetic_order": "antiferromagnetic", "kind_of_order_is_decided_in_this_method": false, "net_moment_μB_per_formula_unit": 0.0, "formation_energy_with_spin_orbit_eV_per_atom": -2.892, "band_gap_with_spin_orbit_eV": 1.9, "dimensions_of_bonding": 3, "is_polar": true, "nearest_neighbours_Å": {"Np–O": 2.07, "Cd–O": 2.25, "Ca–O": 2.31}, "neighbours": {"Ca1": "6 O (3 at 2.31 and 3 at 2.45 Å)", "Ca2": "6 O (3 at 2.33 and 3 at 2.50 Å) [CaO₆ octahedron, angles 68 to 112°]", "Cd": "6 O (3 at 2.25 and 3 at 2.38 Å) [CdO₆ octahedron, angles 82 to 100°]", "Np": "6 O at 2.07 Å [NpO₆ octahedron, angles 85 to 97°]", "O1": "1 Np at 2.07 Å, 2 Ca at 2.33 and 2.45 Å and 1 Cd at 2.38 Å", "O2": "1 Np at 2.07 Å, 1 Cd at 2.25 Å and 2 Ca at 2.31 and 2.50 Å"}, "shortest_distances_of_other_pairs_Å": {"Ca–Np": 3.21, "Ca–Cd": 3.22}, "lowest_mixture_of_other_formulas": [{"formula": "Ca2NpO5", "space_group": "P2_1/c", "share_of_atoms": 0.8, "formation_energy_eV_per_atom": -3.302, "structure_is_by_analogy": true}, {"formula": "CdO", "space_group": "Fm-3m", "share_of_atoms": 0.2, "formation_energy_eV_per_atom": -1.257, "structure_is_from": "the Materials Project"}], "energy_above_that_mixture_meV_per_atom": 30}, "structure": {"cell": {"a": 5.775, "c": 14.805}, "sites": [["Ca", "3a", 0, 0, 0], ["Ca", "3a", 0, 0, 0.4922], ["Cd", "3a", 0, 0, 0.2175], ["Np", "3a", 0, 0, 0.7088], ["O", "9b", 0.0012, 0.3866, 0.4457], ["O", "9b", 0.0681, 0.6928, 0.2876]], "relaxed_in": "r²SCAN", "before_relaxation": {"source": "a calculated one from the Alexandria database", "space_group": "R3", "cell": {"a": 5.822, "c": 15.055}, "sites": [["Ca", "3a", 0, 0, 0], ["Ca", "3a", 0, 0, 0.4917], ["Cd", "3a", 0, 0, 0.2163], ["Np", "3a", 0, 0, 0.7066], ["O", "9b", 0.0032, 0.3857, 0.443], ["O", "9b", 0.0671, 0.69, 0.2861]]}}, "notes_on_the_results": {"notes": ["The lowest orders that were compared lie within 1 meV per magnetic atom of each other, so in this method the crystal would order only below about 10 K, if at all, unless other pairs of spins couple more strongly.", "Through its 6 O, Ca1 shares a face with 1 Cd, edges with 3 Np, and corners with 6 Ca (Ca–O–Ca 117 to 123°) and 3 Cd. Through its 6 O, Ca2 shares a face with 1 Np, edges with 3 Cd, and corners with 6 Ca (Ca–O–Ca 117 to 123°) and 3 Np. Through its 6 O, Cd shares a face with 1 Ca, edges with 3 Ca, and corners with 3 Ca and 6 Np. Through its 6 O, Np shares a face with 1 Ca, edges with 3 Ca, and corners with 3 Ca and 6 Cd.", "The magnetic order is undecided, since the lowest states are too close to rank with confidence.", "The gap depends on the order: in r²SCAN and on the same k-points, another state, with a net moment of 1.0 μB per formula unit, has a gap that is 0.11 eV narrower."]}, "run_times": {"relaxation_and_ground_state": ["The learned potential PET-OMat, first guess at the structure, which DFT may not use (10 atoms): 7 s on 4 vCPUs (AMD EPYC).", "r²SCAN single point, 4 runs: from 6 s (10 atoms, 4×4×4 k-mesh, light settings) to 31 s (10 atoms, 4×4×4 k-mesh, spin-polarised) on 4 vCPUs (Intel Xeon), summing to 72 s.", "r²SCAN single point, 9 runs (spin-polarised): from 9 s (20 atoms, 32 k-points, light settings) to 62 s (20 atoms, 196 k-points) on 16 vCPUs (Intel Xeon), summing to 4.3 min.", "r²SCAN relaxation (10 atoms, 4×4×4 k-mesh, spin-polarised, 7 steps): 36 s on 16 vCPUs (Intel Xeon).", "r²SCAN single point with band energies, 2 runs (20 atoms, 196 k-points, spin-polarised): 72 s (bands at 18 k-points) and 2.2 min (bands at 51 k-points) on 16 vCPUs (Intel Xeon).", "r²SCAN single point with band energies (20 atoms, 25 k-points, bands at 9 k-points, spin-polarised): 74 s on 4 vCPUs (Intel Xeon).", "r²SCAN+SOC single point with band energies, 2 runs (20 atoms, 25 k-points): 87 s (bands at 9 k-points) and 14 min (with a search for the band edges over many further k-points) on 16 vCPUs (Intel Xeon).", "Together these used 6.5 vCPU-hours."]}}